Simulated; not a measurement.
{"formula": "CsIn3", "space_group": "I-4m2", "property": "electronic permittivity and Born charges", "method": {"name": "HSE06 perturbation theory, with the ions held, on the structure from r²SCAN", "program": "dft", "known_error": "In our tests of HSE06 on 19 crystals without moments, the electronic permittivity was typically 2% from the measured one, and at worst 35% too low."}, "notes": ["The structure's stability wasn't tested in HSE06."], "caution": "Some of these results are doubtful; see the notes after them.", "values": {"electronic_permittivity": null, "refractive_index": null, "principal_refractive_indices": null, "birefringence": null, "reflectance_below_the_gap": null, "electronic_polarisability_Å3_per_formula_unit": null, "electronic_permittivity_tensor": null, "born_charges_e": null}, "structure": {"cell": {"a": 7.128, "c": 16.921}, "sites": [["Cs", "2a", 0, 0, 0], ["Cs", "4f", 0, 0.5, 0.1271], ["In", "2b", 0, 0, 0.5], ["In", "8i", 0.2068, 0, 0.221], ["In", "8i", 0.3035, 0, 0.3911]], "relaxed_in": "r²SCAN", "starting_structure": "a measured one from the Crystallography Open Database"}, "ground_state": {"method": "r²SCAN", "program": "dft", "energy_above_hull_meV_per_atom": 0, "magnetic_order": "none"}, "notes_on_the_results": {"notes": ["The numbers that follow are only as calculated, and are too unsure to count as results. The response to a field didn't converge with the k-points of our usual mesh, and no finer one was run. The DFT code puts the error of ε∞ at 7.7.", "Electronic permittivity ε∞, with the ions held: 39.63 in the plane of a and b and 23.48 along c, with a mean of 34.24. Well below the gap and above the vibrations, the mean gives a refractive index of 5.852, and the birefringence is 1.450, with the lower index for a field along c.", "Born charges in e, as means over directions: Cs1 +1.01 (principal values +0.91, +0.91 and +1.22), Cs2 +1.59 (principal values +1.29, +1.57 and +1.92), In1 +0.75 (principal values +0.63, +0.63 and +0.98), In2 +0.12 (principal values −1.02, −0.01 and +1.38), In3 −1.36 (principal values −2.50, −2.19 and +0.62).", "Where the gap without exact exchange is narrow or closed, as it is here, HSE06's electronic permittivity can be far off.", "The remaining notes are on the crystal's structure and ground state.", "In r²SCAN, a gap as narrow as this crystal's is often half the real one, or less."]}, "run_times": {"this_property": ["HSE06 single point (12 atoms, 3×3×3 k-mesh): 24 s on 16 vCPUs (AMD EPYC).", "HSE06 DFPT permittivity and Born charges with their ground state (12 atoms, 3×3×3 k-mesh, 6×6×6 k-mesh for the field's response in a reduced basis, 3×3×3 k-mesh for the exact exchange in that response): 39 min on 32 vCPUs (Intel Xeon).", "Together these used 21 vCPU-hours."]}}